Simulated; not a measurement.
{"formula": "La2Ni2Cu3", "space_group": "C2/m", "property": "plasma frequency and Fermi velocity", "method": {"name": "r²SCAN", "program": "The DFT code and BoltzTraP2 26.3.1", "known_error": "In our tests on 28 metals, its plasma frequencies missed the measured ones by 13% in the median and were mostly too high, most of all in the magnets Fe and FeSn, at 1.7 and 2.6 times the measured."}, "notes": ["BoltzTraP2 interpolated the bands from 1171 irreducible k-points. The sums over the Fermi surface are at 300 K, without spin–orbit coupling. The plasma frequency is Drude's, unscreened. All electrons are taken to have one mean free path λ, which isn't calculated. Correlations that make electrons heavier are left out."], "values": {"plasma_frequency_eV": 3.38, "rms_fermi_velocity_1e5_m_per_s": 3.83, "resistivity_times_mean_free_path_1e-16_ohm_m2": 17.6, "lowest_plasma_frequency_eV": 2.59, "highest_plasma_frequency_eV": 3.88, "resistivity_times_mean_free_path_along_best_axis_1e-16_ohm_m2": 13.3, "resistivity_times_mean_free_path_along_worst_axis_1e-16_ohm_m2": 30.0}, "structure": {"cell": {"a": 10.169, "b": 4.108, "c": 6.552, "beta": 103.14}, "sites": [["La", "4i", 0.3323, 0, 0.2958], ["Ni", "4i", 0.0604, 0, 0.3686], ["Cu", "2a", 0, 0, 0], ["Cu", "4i", 0.4067, 0, 0.8214]], "relaxed_in": "r²SCAN", "starting_structure": "a calculated one from the Alexandria database"}, "ground_state": {"method": "r²SCAN", "program": "dft", "energy_above_hull_meV_per_atom": 28, "magnetic_order": "none"}, "notes_on_the_results": {"notes": ["The plasma frequency is 3.88 eV along b, 3.54 normal to the ab plane and 2.59 along a, with a root mean square of 3.38. On their own k-mesh, these sums have 0.57 states per eV and atom at the Fermi level.", "The resistivity times λ is 13.3 × 10⁻¹⁶ Ω m² along b, 16.2 at 4° from the normal to the ab plane and 30.0 at 4° from a, with a harmonic mean of 17.6."]}, "run_times": {"this_property": ["r²SCAN single point with band energies, 5 runs (7 atoms, 360 k-points): from 11 s (bands at 164 k-points) to 21 s (bands at 1,171 k-points) on 16 vCPUs (AMD EPYC), summing to 75 s.", "BoltzTraP2, band interpolation and Boltzmann transport, 3 runs (7 atoms, 5 bands): from 4 s (164 irreducible k-points) to 7 s (1,171 irreducible k-points) on 4 vCPUs (Intel Xeon), summing to 16 s.", "Together these used 21 vCPU-minutes."]}}